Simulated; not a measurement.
{"material": "amorphous HfO₂ on monolayer MoS₂", "family": "amorphous insulators on monolayer channels", "design": {"channel": "MoS2", "host": "Hf", "guest": null, "share": 0.2, "nitrogen": 0}, "what": "one periodic stack of amorphous HfO₂ and monolayer MoS₂, with two interfaces", "formula": "Hf37Mo12H8O78S24", "method": "A stack is periodic, with one perfect trigonal prismatic sheet of 12 formula units between the two faces of a film of the insulator. The film was melted and quenched alone by the learned potential PET-MAD, with every mass set to 25 u, and four hydrogens on each face, which extra anions balance (two H₂O in an oxide). Restraints kept it within 21 Å, the anions apart, and each hydrogen on an anion near its face. That potential, with D3's dispersion, laid the sheet on the film and set the stack's height. Then r²SCAN+rVV10 relaxed its atoms for up to about eight steps at Γ, and r²SCAN at one other k-point lined up the sheet and the film's middle by the potentials at their atoms. The insulator's edges are medians over 6 cells of the glass alone, which PET-MAD quenched and r²SCAN relaxed. They are from PBE0 with 1/ε∞ of exact exchange, in one snapshot of PET-MAD's zero-point and 300 K vibrations. The sheet is cut from the 2H crystal, as r²SCAN+rVV10 relaxes that. Its edges are the free sheet's in HSE06, each moved as spin–orbit coupling moves r²SCAN's. The code is our DFT code, but for the crystal, the spin–orbit shifts and the glass's ε∞, which are VASP's.", "check_against_measurements": {"summary": "This method failed its check, against 20 barriers for holes by photoemission on MoS₂ and WS₂ of one or more layers. A change of insulator was 1.31 eV off (root mean square), where 0.5 was allowed and predicting no change gives 1.28. The values were 1.0 eV off, and the worst, one each of TiO₂ and ZnO, 2.5 eV. Three changes of channel on silica were 0.95 eV off, against 0.57. Six conduction edges by internal photoemission were from 0.4 eV too low to 1.4 eV too high. These figures are from before hydrogen was tethered to the anions in the melt. The channel's gap, which the barrier for electrons subtracts, is unchecked, as are the density, the permittivity and the bonds.", "properties": {}}, "caveats": ["The barriers rest on the dipoles of the film's faces, which the potential and the assumed amount of hydrogen set, and the standard errors leave that out. The potential feels no long-range field, and nothing keeps a film unpolarised. So a stack's barriers are for the film's middle, between faces whose own can differ by 2 eV. An insulator that is grown on a sheet may meet it quite differently, and its screening of the sheet's gap isn't included.", "A stack has a gap if r²SCAN gives it over 0.3 eV at its one k-point. The others are averaged in, and the mean is unsound if they are the majority.", "By our own rule, a cell is partly crystallised if its cations' strongest Bragg peak is over half a perfect crystal's. Glassy ones have 0.15 to 0.4 of it, and some lie between.", "The hybrid's gaps of these glasses can miss those of real films by about 2 eV either way. Silica's is 9.9 eV against a measured 8.9 (Afanas'ev and Stesmans, 2000).", "The quick quench leaves defects in some films, such as molecules of water, or silicon with under four anions."], "against_photoemission": "In this design's estimate for four sheets, against channels of more than one layer, the barrier for holes is 0.36 eV above the median of 2 series of measurements (whose values span 0.2 eV).", "this_stack": {"electron_barrier_ev": 2.239, "hole_barrier_ev": 1.903, "r2scan_gap_at_one_k_point_ev": 2.119}, "mean_of_all_stacks": {"electron_barrier_ev": 2.431, "hole_barrier_ev": 1.713, "percent_with_a_gap": 100.0}, "partly_crystallised": false, "strongest_bragg_peak_of_the_cations": 0.294, "closest_pair_across_without_hydrogen": {"atoms": "S–O", "angstrom": 3.02}, "hydrogens_on_no_anion": 0, "quench_ps": 14.4, "structure_from_learned_potential": {"lattice_angstrom": [[11.0, 0.0, 0.0], [-5.5, 9.526, 0.0], [0.0, 0.0, 23.964]], "sites_fractional": [["Mo", 0.1721, 0.6738, 0.0528], ["S", 0.8405, 0.3408, 0.9892], ["S", 0.8387, 0.3404, 0.1186], ["Mo", 0.3377, 0.0068, 0.053], ["S", 0.0052, 0.6733, 0.9884], ["S", 0.0071, 0.6744, 0.118], ["Mo", 0.1704, 0.1733, 0.054], ["S", 0.8383, 0.8423, 0.9897], ["S", 0.8383, 0.8427, 0.1178], ["Mo", 0.3375, 0.5073, 0.0534], ["S", 0.0057, 0.1747, 0.9886], ["S", 0.004, 0.1735, 0.1188], ["Mo", 0.5045, 0.8407, 0.0526], ["S", 0.1714, 0.5066, 0.9884], ["S", 0.1722, 0.5084, 0.1183], ["Mo", 0.5032, 0.3394, 0.054], ["S", 0.1713, 0.008, 0.9885], ["S", 0.1714, 0.0067, 0.1185], ["Mo", 0.6706, 0.6744, 0.0537], ["S", 0.3365, 0.3396, 0.9894], ["S", 0.3372, 0.341, 0.1186], ["Mo", 0.8381, 0.0092, 0.0532], ["S", 0.5044, 0.6734, 0.9882], ["S", 0.5041, 0.675, 0.118], ["Mo", 0.6721, 0.1739, 0.0533], ["S", 0.338, 0.8409, 0.9875], ["S", 0.3382, 0.8404, 0.1177], ["Mo", 0.84, 0.5072, 0.0537], ["S", 0.5049, 0.1748, 0.9884], ["S", 0.5042, 0.1731, 0.1184], ["Mo", 0.0056, 0.8404, 0.0535], ["S", 0.6708, 0.5054, 0.99], ["S", 0.6718, 0.5077, 0.1184], ["Mo", 0.0059, 0.3403, 0.0539], ["S", 0.6717, 0.0081, 0.9878], ["S", 0.6707, 0.0069, 0.118], ["O", 0.3686, 0.2836, 0.7155], ["Hf", 0.3173, 0.9913, 0.8131], ["Hf", 0.726, 0.1193, 0.607], ["O", 0.1898, 0.027, 0.4019], ["Hf", 0.2494, 0.2123, 0.6423], ["Hf", 0.6569, 0.6996, 0.7406], ["O", 0.2829, 0.1558, 0.8179], ["Hf", 0.6917, 0.489, 0.8406], ["O", 0.0288, 0.988, 0.486], ["O", 0.4244, 0.6114, 0.4153], ["Hf", 0.34, 0.7488, 0.4073], ["O", 0.6859, 0.0066, 0.6733], ["O", 0.5003, 0.734, 0.7353], ["O", 0.7588, 0.4597, 0.6798], ["O", 0.7114, 0.1183, 0.3056], ["Hf", 0.255, 0.1153, 0.3261], ["O", 0.1965, 0.6777, 0.5833], ["Hf", 0.2746, 0.6463, 0.7353], ["O", 0.2773, 0.2972, 0.4505], ["Hf", 0.5718, 0.0773, 0.4615], ["Hf", 0.0538, 0.3616, 0.7984], ["O", 0.7467, 0.3655, 0.8756], ["Hf", 0.9992, 0.8499, 0.4206], ["Hf", 0.5977, 0.8212, 0.5353], ["O", 0.2129, 0.2967, 0.3211], ["Hf", 0.5105, 0.0154, 0.3305], ["O", 0.3561, 0.8058, 0.6722], ["O", 0.2205, 0.8897, 0.5282], ["O", 0.2171, 0.6526, 0.342], ["O", 0.6123, 0.2151, 0.625], ["Hf", 0.7037, 0.5987, 0.4928], ["O", 0.9939, 0.6899, 0.6704], ["O", 0.1259, 0.7415, 0.423], ["O", 0.5953, 0.565, 0.6703], ["O", 0.1023, 0.5193, 0.681], ["O", 0.0061, 0.3786, 0.3196], ["O", 0.344, 0.831, 0.7786], ["O", 0.2629, 0.4621, 0.762], ["Hf", 0.3548, 0.3533, 0.7985], ["O", 0.5206, 0.9486, 0.5735], ["Hf", 0.9344, 0.5256, 0.7284], ["O", 0.0062, 0.0074, 0.8566], ["O", 0.2001, 0.3543, 0.8554], ["O", 0.6862, 0.7697, 0.4721], ["O", 0.6065, 0.1895, 0.3871], ["Hf", 0.1026, 0.6864, 0.5071], ["O", 0.16, 0.8649, 0.8625], ["O", 0.7087, 0.2127, 0.5272], ["O", 0.819, 0.6775, 0.8839], ["O", 0.0675, 0.0096, 0.2897], ["O", 0.8896, 0.2127, 0.8496], ["O", 0.0997, 0.5692, 0.7852], ["O", 0.8296, 0.7962, 0.6892], ["Hf", 0.6963, 0.2122, 0.821], ["Hf", 0.3202, 0.8834, 0.601], ["Hf", 0.8734, 0.0474, 0.8054], ["O", 0.9564, 0.8255, 0.5926], ["O", 0.799, 0.8362, 0.7964], ["O", 0.7982, 0.4304, 0.3458], ["O", 0.9657, 0.7274, 0.3454], ["O", 0.9278, 0.2752, 0.6006], ["O", 0.2637, 0.4067, 0.6245], ["O", 0.5179, 0.8401, 0.3513], ["O", 0.9701, 0.4921, 0.5411], ["Hf", 0.9803, 0.8136, 0.8276], ["O", 0.043, 0.0694, 0.6498], ["Hf", 0.0498, 0.8932, 0.6804], ["Hf", 0.6378, 0.7538, 0.3813], ["O", 0.8584, 0.8805, 0.3818], ["Hf", 0.5576, 0.2905, 0.697], ["O", 0.4386, 0.2966, 0.3454], ["Hf", 0.8172, 0.2566, 0.363], ["Hf", 0.9784, 0.0013, 0.5661], ["O", 0.1194, 0.3687, 0.5187], ["O", 0.1044, 0.905, 0.7591], ["Hf", 0.4763, 0.5195, 0.5999], ["Hf", 0.1086, 0.4637, 0.6011], ["O", 0.7923, 0.1564, 0.4378], ["Hf", 0.7978, 0.6393, 0.6328], ["O", 0.6299, 0.3373, 0.7779], ["Hf", 0.5878, 0.3053, 0.5504], ["O", 0.6705, 0.6949, 0.5752], ["O", 0.7324, 0.5048, 0.5661], ["O", 0.5578, 0.5324, 0.7891], ["O", 0.6592, 0.3939, 0.4671], ["O", 0.5017, 0.0862, 0.8493], ["Hf", 0.5293, 0.9399, 0.7274], ["Hf", 0.8933, 0.8213, 0.2943], ["O", 0.4851, 0.4542, 0.5206], ["O", 0.9145, 0.6951, 0.4808], ["Hf", 0.3201, 0.4849, 0.4811], ["O", 0.1929, 0.155, 0.5598], ["Hf", 0.024, 0.5823, 0.3637], ["O", 0.6802, 0.0212, 0.7886], ["O", 0.0216, 0.1867, 0.7595], ["O", 0.2495, 0.0057, 0.6438], ["O", 0.8675, 0.3333, 0.7604], ["O", 0.8657, 0.617, 0.7867], ["O", 0.3616, 0.0326, 0.2929], ["O", 0.2361, 0.6237, 0.4741], ["O", 0.443, 0.1456, 0.4998], ["O", 0.9669, 0.4297, 0.4247], ["Hf", 0.9231, 0.3214, 0.496], ["O", 0.4042, 0.9601, 0.4054], ["Hf", 0.2479, 0.123, 0.4817], ["O", 0.8918, 0.7241, 0.2257], ["O", 0.6599, 0.5833, 0.405], ["O", 0.7906, 0.9963, 0.5589], ["O", 0.4848, 0.3862, 0.8717], ["O", 0.4569, 0.3166, 0.613], ["O", 0.5301, 0.8809, 0.4679], ["O", 0.4141, 0.632, 0.5514], ["O", 0.4865, 0.0969, 0.7293], ["Hf", 0.6174, 0.3916, 0.384], ["O", 0.6867, 0.7339, 0.3045], ["H", 0.1328, 0.3124, 0.3206], ["H", 0.9991, 0.3778, 0.2795], ["H", 0.2905, 0.3769, 0.3389], ["H", 0.811, 0.6452, 0.2096], ["H", 0.4558, 0.3006, 0.8924], ["H", 0.1075, 0.0752, 0.8532], ["H", 0.7972, 0.7139, 0.9168], ["H", 0.1768, 0.3072, 0.891]]}, "structure_after_r2scan": {"lattice_angstrom": [[11.0, 0.0, 0.0], [-5.5, 9.526, 0.0], [0.0, 0.0, 23.964]], "sites_fractional": [["Mo", 0.1844, 0.684, 0.0569], ["S", 0.852, 0.351, 0.9924], ["S", 0.8507, 0.3503, 0.1229], ["Mo", 0.3505, 0.017, 0.0574], ["S", 0.0173, 0.6834, 0.9919], ["S", 0.0193, 0.6841, 0.1223], ["Mo", 0.1831, 0.1828, 0.0583], ["S", 0.8504, 0.8509, 0.993], ["S", 0.8509, 0.8522, 0.1223], ["Mo", 0.3506, 0.5171, 0.0578], ["S", 0.0184, 0.1848, 0.9924], ["S", 0.0161, 0.1833, 0.123], ["Mo", 0.5174, 0.8507, 0.057], ["S", 0.1843, 0.5166, 0.9921], ["S", 0.1842, 0.518, 0.1227], ["Mo", 0.516, 0.3491, 0.0583], ["S", 0.1839, 0.0175, 0.9924], ["S", 0.1837, 0.0158, 0.1231], ["Mo", 0.6834, 0.6837, 0.0579], ["S", 0.3489, 0.349, 0.9933], ["S", 0.3497, 0.3501, 0.1234], ["Mo", 0.8502, 0.0182, 0.0571], ["S", 0.5171, 0.683, 0.9922], ["S", 0.5172, 0.6846, 0.1228], ["Mo", 0.6841, 0.1844, 0.0572], ["S", 0.351, 0.8511, 0.9917], ["S", 0.3509, 0.8502, 0.1223], ["Mo", 0.8516, 0.5171, 0.0577], ["S", 0.5167, 0.1842, 0.9922], ["S", 0.5171, 0.1827, 0.1229], ["Mo", 0.0177, 0.8501, 0.0575], ["S", 0.6822, 0.5147, 0.9935], ["S", 0.684, 0.5167, 0.1228], ["Mo", 0.0176, 0.3507, 0.0577], ["S", 0.6838, 0.018, 0.9916], ["S", 0.6836, 0.0174, 0.1223], ["O", 0.3657, 0.2827, 0.7141], ["Hf", 0.3128, 0.9903, 0.8117], ["Hf", 0.7222, 0.1158, 0.6055], ["O", 0.1857, 0.0233, 0.4003], ["Hf", 0.2465, 0.2103, 0.6406], ["Hf", 0.6533, 0.6983, 0.7393], ["O", 0.2785, 0.1552, 0.8166], ["Hf", 0.6885, 0.4883, 0.8399], ["O", 0.0255, 0.9836, 0.4849], ["O", 0.4193, 0.6072, 0.4133], ["Hf", 0.3353, 0.7455, 0.4058], ["O", 0.6794, 0.0007, 0.6713], ["O", 0.497, 0.7334, 0.7357], ["O", 0.7559, 0.4599, 0.6787], ["O", 0.7077, 0.1159, 0.3045], ["Hf", 0.2493, 0.1104, 0.3244], ["O", 0.192, 0.6748, 0.5821], ["Hf", 0.2719, 0.6458, 0.734], ["O", 0.2728, 0.2941, 0.4496], ["Hf", 0.5672, 0.0723, 0.4605], ["Hf", 0.049, 0.3588, 0.7956], ["O", 0.7415, 0.3635, 0.8745], ["Hf", 0.9958, 0.847, 0.4192], ["Hf", 0.5957, 0.818, 0.5337], ["O", 0.2113, 0.2936, 0.3187], ["Hf", 0.5067, 0.0132, 0.3291], ["O", 0.3544, 0.8029, 0.6703], ["O", 0.219, 0.8875, 0.5262], ["O", 0.2129, 0.6493, 0.3408], ["O", 0.6101, 0.2129, 0.6245], ["Hf", 0.6998, 0.5946, 0.4909], ["O", 0.9925, 0.6889, 0.6691], ["O", 0.1202, 0.7367, 0.4218], ["O", 0.5912, 0.5637, 0.6693], ["O", 0.0982, 0.5159, 0.6796], ["O", 0.0027, 0.3741, 0.3184], ["O", 0.3386, 0.8309, 0.7763], ["O", 0.2581, 0.4592, 0.7602], ["Hf", 0.3522, 0.3529, 0.7972], ["O", 0.5179, 0.947, 0.571], ["Hf", 0.932, 0.5256, 0.7272], ["O", 0.0035, 0.0072, 0.8567], ["O", 0.1949, 0.3509, 0.8533], ["O", 0.6809, 0.7647, 0.4705], ["O", 0.6044, 0.1858, 0.3865], ["Hf", 0.098, 0.6836, 0.5062], ["O", 0.1567, 0.865, 0.8615], ["O", 0.705, 0.2095, 0.5261], ["O", 0.8172, 0.6769, 0.8838], ["O", 0.0611, 0.0044, 0.2891], ["O", 0.8877, 0.2145, 0.8482], ["O", 0.0961, 0.5676, 0.7835], ["O", 0.8276, 0.7938, 0.688], ["Hf", 0.6914, 0.2117, 0.8192], ["Hf", 0.3176, 0.8802, 0.5995], ["Hf", 0.8683, 0.0452, 0.8064], ["O", 0.9544, 0.8235, 0.591], ["O", 0.7965, 0.8348, 0.7947], ["O", 0.7944, 0.4267, 0.3446], ["O", 0.9596, 0.7227, 0.3449], ["O", 0.9244, 0.271, 0.5987], ["O", 0.2605, 0.4042, 0.6224], ["O", 0.5147, 0.8387, 0.3501], ["O", 0.9661, 0.4886, 0.54], ["Hf", 0.9767, 0.8132, 0.8269], ["O", 0.0411, 0.0666, 0.6483], ["Hf", 0.0479, 0.8913, 0.6794], ["Hf", 0.6318, 0.7488, 0.3798], ["O", 0.8529, 0.8748, 0.3804], ["Hf", 0.555, 0.2907, 0.6954], ["O", 0.4338, 0.2886, 0.3458], ["Hf", 0.8142, 0.2525, 0.362], ["Hf", 0.9762, 0.9994, 0.5649], ["O", 0.1165, 0.3667, 0.517], ["O", 0.1014, 0.9046, 0.7582], ["Hf", 0.4738, 0.5167, 0.5984], ["Hf", 0.1045, 0.4605, 0.5998], ["O", 0.789, 0.1522, 0.4369], ["Hf", 0.7954, 0.6385, 0.6314], ["O", 0.6273, 0.3385, 0.7765], ["Hf", 0.5853, 0.3018, 0.5494], ["O", 0.6677, 0.6933, 0.5741], ["O", 0.7259, 0.5016, 0.5652], ["O", 0.5554, 0.5326, 0.7883], ["O", 0.6576, 0.3909, 0.466], ["O", 0.4974, 0.0858, 0.8479], ["Hf", 0.5265, 0.939, 0.7268], ["Hf", 0.8865, 0.8158, 0.2938], ["O", 0.4816, 0.4516, 0.5189], ["O", 0.9106, 0.693, 0.4799], ["Hf", 0.3172, 0.4832, 0.4799], ["O", 0.1907, 0.1518, 0.5583], ["Hf", 0.0195, 0.5787, 0.3623], ["O", 0.6762, 0.0201, 0.788], ["O", 0.0122, 0.1802, 0.7583], ["O", 0.2477, 0.0024, 0.6425], ["O", 0.8626, 0.3313, 0.7578], ["O", 0.8628, 0.6164, 0.7858], ["O", 0.356, 0.0274, 0.2915], ["O", 0.2332, 0.6222, 0.4732], ["O", 0.4399, 0.1443, 0.4983], ["O", 0.9629, 0.4267, 0.4237], ["Hf", 0.9192, 0.3177, 0.495], ["O", 0.4003, 0.9578, 0.4039], ["Hf", 0.2443, 0.1197, 0.4801], ["O", 0.8834, 0.7086, 0.2278], ["O", 0.6543, 0.5779, 0.4034], ["O", 0.7878, 0.9933, 0.5574], ["O", 0.4817, 0.3846, 0.8712], ["O", 0.4541, 0.3141, 0.6117], ["O", 0.526, 0.8765, 0.4663], ["O", 0.4117, 0.6294, 0.55], ["O", 0.4868, 0.0979, 0.7286], ["Hf", 0.6141, 0.3866, 0.3831], ["O", 0.6798, 0.7291, 0.3031], ["H", 0.1323, 0.3113, 0.3178], ["H", 0.9976, 0.3745, 0.2782], ["H", 0.2902, 0.3735, 0.3362], ["H", 0.8042, 0.6256, 0.2129], ["H", 0.4521, 0.2984, 0.8917], ["H", 0.105, 0.0748, 0.8529], ["H", 0.8, 0.7111, 0.9183], ["H", 0.1672, 0.2978, 0.8875]]}, "definitions": "The barrier for holes is the channel's valence edge less the insulator's, and that for electrons is the insulator's conduction edge less the channel's. By our own rule, the glass's valence edge passes over one filled level for every 20 anions, which in oxides usually puts it 0.2 to 0.7 eV under the highest, and with nitrogen can put it further. Its conduction edge passes over up to as many empty levels that are spread over fewer than ten atoms.", "run_times": ["r²SCAN and HSE06 on the channel in our DFT code, 2 runs (3 to 12 atoms): 8 to 30 s each on 16 vCPUs (AMD EPYC, Intel Xeon).", "melt, quench and vibrations of the glass with PET-MAD, 6 runs (99 atoms): 858 to 1,550 s each on 4 vCPUs (AMD EPYC, Intel Xeon).", "r²SCAN relaxation of the glass in our DFT code, 6 runs (99 atoms): 121 to 575 s each on 16 vCPUs (AMD EPYC, Intel Xeon).", "levels of the glass in our DFT code, once with HSE06 and twice with dielectric-dependent PBE0, 6 runs (99 atoms): 457 to 883 s each on 16 vCPUs (AMD EPYC, Intel Xeon).", "melt and quench of the film with PET-MAD, 16 runs (123 atoms): 1,897 to 2,821 s each on 4 vCPUs (AMD EPYC).", "relaxation of the sheet on the film with PET-MAD and D3, 16 runs (159 atoms): 453 to 829 s each on 4 vCPUs (AMD EPYC).", "r²SCAN+rVV10 relaxation of the stack in our DFT code, 16 runs (159 atoms): 71 to 207 s each on 16 vCPUs (AMD EPYC, Intel Xeon)."]}